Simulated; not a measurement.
{"formula": "Bi2AlCrO6", "space_group": "R3", "property": "magnetic ground state among collinear orders", "method": {"name": "r²SCAN+U (U = 1 eV on Cr)", "program": "dft", "known_error": "On oxides and halides with a U in our tests, it told rightly whether a magnet has a net moment or is an antiferromagnet in 158 of 184, missed measured ordered moments by 0.3 μB on average, and gave an order to 10 of 11 that really have none. Its competing phases and elements may have used one too. Put on one zero, their energies agreed within 0.13 meV per atom in nine of ten, but about one magnetic run in fifty ended in another state."}, "notes": ["The moments are spins alone, and a site's is that within a sphere whose radius is about 0.4 of its atom's shortest bond.", "The values with spin–orbit coupling rest on a further run, with no atom moved and the spins started along c. All the others leave it out.", "In our tests on oxides, the gap in r²SCAN with a U missed measured ones by 0.5 eV on average, and was about as often too wide as too narrow.", "With spin–orbit coupling a gap in r²SCAN+U is usually too narrow, so it needn't be nearer the real one than the gap without."], "caution": "Some of these results are doubtful; see the notes after them.", "structure": {"cell": {"a": 5.449, "c": 13.479}, "sites": [["Bi", "3a", 0, 0, 0], ["Bi", "3a", 0, 0, 0.4988], ["Al", "3a", 0, 0, 0.2235], ["Cr", "3a", 0, 0, 0.7219], ["O", "9b", 0.1171, 0.3399, 0.2932], ["O", "9b", 0.1217, 0.7676, 0.796]], "relaxed_in": "r²SCAN+U (U = 1 eV on Cr)", "starting_structure": "a calculated one from the Alexandria database"}, "values": {"magnetic_order": "antiferromagnetic", "kind_of_order_is_decided_in_this_method": true, "net_moment_μB_per_formula_unit": 0.0, "site_moments_μB": {"Cr": [2.41, -2.41]}, "with_spin_orbit": {"sizes_of_spin_moments_μB": {"Cr": 2.41}}, "without_it_on_the_same_k_points": {"sizes_of_spin_moments_μB": {"Cr": 2.41}}, "list_of_orders": [{"order": "the ground state's order (spins opposed in none of the Cr–Cr pairs at 5.45 Å and all at 5.48 Å)", "energy_meV_per_magnetic_atom": -1.1}, {"order": "spins opposed in 2/3 of the Cr–Cr pairs at 5.45 Å and 2/3 at 5.48 Å", "energy_meV_per_magnetic_atom": -1.0}, {"order": "spins opposed in 2/3 of the Cr–Cr pairs at 5.45 Å and 1/3 at 5.48 Å", "energy_meV_per_magnetic_atom": -0.8}, {"order": "parallel spins", "energy_meV_per_magnetic_atom": 0}]}, "ground_state": {"method": "r²SCAN+U", "program": "dft", "energy_above_hull_meV_per_atom": 39}, "notes_on_the_results": {"notes": ["By their coarse meshes of k-points, the list's energies can be several meV off.", "Spins are parallel out to 5.45 Å, and opposed in all of the Cr–Cr pairs at 5.48 Å and in all at 7.73 Å. The spins form alternating (001) layers, 4.5 Å apart.", "This is the lowest state found from five collinear starts. The list's distances and energies, per Cr, are from rougher runs with fewer k-points, on the structure relaxed from parallel spins. With the full k-points, and relaxed only where that promised a gain, this state lies 1.1 meV per Cr below parallel spins. Relaxing this order promised next to no gain, so its structure is the one to which the parallel start relaxed. The list leaves out the state without moments, which lies at +3281."]}}